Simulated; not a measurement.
{"formula": "CaAl2S4", "space_group": "Pnma", "property": "orbital make-up of the electronic states", "method": {"name": "r²SCAN, with Löwdin's projections of the states", "program": "our DFT code", "known_error": "In our tests on 61 crystals, our DFT code and VASP agreed within 0.05 eV on a centre and 1 point on a share nine times in ten, but another choice of orbitals often changes a share by 10 to 60% of itself, and typically moves a centre by 0.1 eV, or by 0.3 for an early metal's d and 0.7 for a metal's p."}, "notes": ["Our DFT code projects the states on free atoms' orbitals, made orthogonal by Löwdin's method, and our own script averages over energy, so counts and shares are approximate.", "A shell's centre is the mean energy of the middle 80% of its filled states, over all its element's atoms, and its marks are the means around their 10% and 90% points. Its count includes its share of the bonds, so a formally empty shell has one too.", "Energies are from the valence-band top, and states are counted down to −17 eV. A shell may have gaps between its marks, so its centre is a mean and needn't be a level. Weight in a distant band can pull a mark far out, and the centre too.", "The shares of the highest filled and the lowest empty state are means over any states that are degenerate with them. Those within 0.3 eV can differ, since a flatter band nearby can outweigh that state.", "The empty d shell of Ca is projected on for the shares, and not for the counts.", "The d shell of Ca is wide enough to take in part of the neighbours' states, so its weight in the filled states can be too high.", "The remaining notes are on the crystal's structure and ground state.", "The gap in r²SCAN is typically 20 to 30% too narrow, by our tests."], "caution": "Some of these results are doubtful; see the notes after them.", "structure": {"cell": {"a": 13.52, "b": 7.402, "c": 6.031}, "sites": [["Ca", "4c", 0.2368, 0.25, 0.4981], ["Al", "4a", 0, 0, 0], ["Al", "4c", 0.4261, 0.25, 0.0925], ["S", "4c", 0.0702, 0.25, 0.2132], ["S", "4c", 0.4217, 0.25, 0.7218], ["S", "8d", 0.142, 0.508, 0.7565]], "relaxed_in": "r²SCAN", "starting_structure": "a guess, made by putting other elements into another crystal's structure, and relaxing or resizing it with learned potentials"}, "values": {"filled_shells": {"Al 3p": {"electrons_per_atom": 1.6, "centre_eV": null, "lower_mark_eV": null, "upper_mark_eV": -1.6}, "S 3p": {"electrons_per_atom": 4.9, "centre_eV": -1.99, "lower_mark_eV": -4.5, "upper_mark_eV": -0.6}}, "shares_within_0.3_eV_of_the_valence_band_top_percent": {"S 3p": 94, "Ca 3d": 3, "Al 3p": 1, "the rest": 2}, "shares_within_0.3_eV_of_the_conduction_band_bottom_percent": {"Ca 3d": 27, "S 3p": 14, "Al 3p": 9, "the rest": 50}, "shares_of_the_highest_filled_state_percent": {"S 3p": 97, "Al 3p": 2, "the rest": 1}, "shares_of_the_lowest_empty_state_percent": {"Ca 3d": 34, "S 3p": 16, "Al 3p": 4, "the rest": 46}}, "ground_state": {"method": "r²SCAN", "program": "our DFT code", "energy_above_hull_meV_per_atom": 29, "magnetic_order": "none"}, "notes_on_the_results": {"notes": ["Part of Al 3p lies far down, among the s bands, which pull its lower mark down to −12.4 eV, and can pull its centre too, which comes out at −6.22 eV, so neither is given as a value.", "The rest of the states lies in shells that aren't named, such as most elements' outer s, or in no orbital, as between the atoms. At the conduction-band bottom it is so large that the named shells are a poor description. Most metals' empty p shells aren't projected on, so their neighbours' counts and shares take in part of that weight.", "The remaining notes are on the crystal's structure and ground state.", "The crystal lies 29 meV per atom above another structure of this formula, one from the Materials Project in space group Fddd."]}, "run_times": {"this_property": ["Our DFT code, r²SCAN single point with density of states, 2 runs (28 atoms, 48 k-points, 288-point k-mesh for the density of states): 40 to 43 s each on 16 vCPUs (AMD EPYC).", "Of these, the runs added for the analysis of the shells (methods run: r²SCAN) used 11 vCPU-minutes.", "Of these, the runs added for the analysis of the band edges (methods run: r²SCAN) used 11 vCPU-minutes.", "A calculation may also rest on runs that weren't added for it."]}}